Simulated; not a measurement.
{"film": "amorphous In–Ga oxide (In:Ga = 1:1)", "defect": "an oxygen vacancy", "method": "Plane-wave PAW DFT in VASP 6.6.1, with the potentials In_d, Ga_d_GW, Zn, O and H, at 450 eV, in a periodic amorphous cell of about 72 metal atoms, made self-consistent at the one k-point (¼, ¼, ¼). Each run begins with a rough one in PBEsol, which in a charged cell gives a BRMIX warning, as it starts from neutral atoms. Every run is a single point at a structure that r²SCAN relaxed in our DFT code, in a cell that a learned potential had quenched. A defect's structure is a minimum from a search about one site. It needn't be the lowest there, nor its charge the stable one. The cell has one defect for about 100 O, and a uniform background cancels any charge. Its O are matched to the perfect film's by the least movement, which also names any vacant site, and a distance from the defect is from the nearest of that site and its H. r²SCAN and LAK are meta-GGAs, and HSE06 is a screened hybrid. A shift is a core electron's binding energy, as XPS sees it, less its element's mean in the perfect cell. An initial-state shift has no hole, and is that of the depth of r²SCAN's 1s level, for the metals too. A shift with the hole comes from the cost in total energy of taking an electron from one atom's O 1s, In 3d, Ga 2p or Zn 2p shell and out of the cell, while the valence electrons relax, without spin, and the atoms and the other core electrons are held. That cost less the 1s level's depth is set against its mean over eight O, or two atoms of that metal, drawn at random from the perfect cell, and the difference is added to the initial-state shift. A defect's cell is aligned with the perfect one on the levels of the half of the atoms that lie furthest from the defect. The atoms described are any hydroxyl's O, the nearest metal to any H on metal and, where electrons are trapped, the nearby metal or pair of metals whose spheres gain most s electrons in r²SCAN. Beside an H, those must also match the metals that hold the electrons in our DFT code. If that leaves no O or no metal, the most changed one is added, which is that within 4 Å whose 1s level the defect moves most, up or down. In, Ga and Zn count as bonded to O within 2.65, 2.35 and 2.5 Å, and to H within 2.45, 2.2 and 2.25, and H to O within 1.3.", "film's_making": "The film is modelled by 8 cubic, periodic and stoichiometric cells of 180 atoms, with no surface and no hydrogen of their own. A learned potential cooled each from a melt, at 10 K/ps from 1,900 to 700 K, at no pressure. r²SCAN relaxed the cells to zero pressure, though a cube keeps a shear stress of about 1 GPa, and aged them: it put a vacancy (neutral, and +2) or a proton at each O, or a hydride beside each metal atom, relaxed, undid that and relaxed again, and kept any form that was over 0.04 eV lower with no O–O or metal–metal bond. A wider search can still find lower ones. A sputtered or ALD film isn't made so, and its structure may differ.", "known_errors": "An initial-state shift can have the wrong sign beside a defect: in our first 450 or so defects, r²SCAN's hole added 0.4 to 1.0 eV at a hydroxyl, and took 0.3 to 1.0 eV from a metal with trapped electrons, 0.2 ± 0.1 from a hydride's metal and 0.1 ± 0.2 from an O beside a vacancy. Beside a charged defect that was alone, with no free carriers, the shifts would be roughly 0.2 eV higher for each positive charge and lower for each negative one, which can be 100% of them, and that isn't added. The few drawn atoms leave the zero of the shifts with a hole unsure by about 0.04 eV, or 8% of a shift of 0.5 eV. In five defects' cells, a cutoff of 600 eV or four k-points moved r²SCAN's shifts by at most 0.01 eV, or 2% of their mean size. Between gases, such shifts were within about 5% of those of PySCF with all electrons, though each metal had only two or three gases. No larger cell was tried, and no second code has repeated a film.", "lab_check": "Against hydroxyls' measured O 1s shifts in eight crystalline hydroxides and oxyhydroxides, r²SCAN's were 14% (0.16 eV) off on average, mostly too small, which passes our bar of 25%. LAK's and HSE06's were 12% off. In amorphous InGaZnO₄, ZnGa₂O₄ and ZnAl₂O₄, seven separations of O 1s from a metal's line, less the same in that metal's own oxide, were 92% (0.23 eV) off in r²SCAN, which misses that bar, though the sources themselves scatter by 0.1 to 0.3 eV. The shifts of metal–metal bonds in GaSe and InSe had the right sign and were 33% too small, but are too few for a test. No shift at a vacancy or a hydride was checked.", "series": "XPS shifts: oxygen vacancies in amorphous In–Ga oxide (In:Ga = 1:1)", "cell": {"name": "cell 5, site 135", "atoms_with_no_defect": "In36 Ga36 O108", "side_Å": 13.21, "film's_density_g/cm³": 6.02}, "charge": "0", "metals_about_the_vacant_site_in_the_perfect_film": "In3Ga", "atoms_within_4_Å_of_the_defect_or_described_below,_by_their_numbers_in_this_cell,_xyz_in_Å": "the vacant site: 0.00 0.00 0.00; Ga 61: 0.68 -1.17 0.80; In 27: -1.98 -0.54 -0.58; In 24: 1.81 1.21 -0.84; O 117: 2.37 -0.21 0.64; O 148: -2.14 0.78 1.11; In 9: -0.61 2.17 1.36; O 160: -1.38 0.39 -2.38; O 164: 0.44 2.71 -0.45; O 163: 0.25 -1.10 2.61; O 123: 1.51 0.41 -2.66; O 73: 0.63 -3.07 0.35; In 16: 0.06 -1.09 -3.04; In 30: -1.82 -0.70 2.63; O 144: 1.26 2.00 2.26; O 134: -1.40 -2.31 -1.87; O 135: -2.55 -2.20 1.16; O 119: 1.67 -2.31 -2.33", "about_this_form": ["In r²SCAN this form's highest filled level lies 0.3 to 0.7 eV under the conduction edge. "], "atoms": [{"line": "O 1s of atom 164", "is": "the most changed O within 4 Å", "neighbours_(and_how_many_O_each_metal_has)": "Ga at 1.86 Å (5 O), In at 2.07 Å (4 O), In at 2.16 Å (5 O)", "from_the_defect_Å": 2.78, "in_the_perfect_film": "Ga at 1.86 Å (5 O), In at 2.09 Å (5 O), In at 2.19 Å (6 O)", "moved_from_there_Å": 0.23, "initial-state_shift_in_r²SCAN_eV": -0.07, "of_which_the_change_from_the_perfect_film_eV": 0.2, "shift_with_the_hole_eV": {"r²SCAN": -0.15, "LAK": -0.14, "HSE06": -0.17}}, {"line": "Ga 2p of atom 61", "is": "a metal with a share of the trapped electrons", "neighbours": "O at 1.87, 1.95 and 1.96 Å; nearest metal In at 3.06 Å", "from_the_defect_Å": 1.57, "in_the_perfect_film": "O at 1.83, 1.87, 1.88 and 1.89 Å; nearest metal In at 3.09 Å", "moved_from_there_Å": 0.37, "s_electrons_gained_in_r²SCAN": 0.1, "initial-state_shift_in_r²SCAN_eV": -0.02, "of_which_the_change_from_the_perfect_film_eV": 0.11, "shift_with_the_hole_eV": {"r²SCAN": -0.8, "LAK": -0.82, "HSE06": -0.85}}, {"line": "In 3d of atom 27", "is": "a metal with a share of the trapped electrons", "neighbours": "O at 2.11, 2.15, 2.15, 2.26 and 2.47 Å; nearest metal Ga at 3.06 Å", "from_the_defect_Å": 2.13, "in_the_perfect_film": "O at 2.10, 2.12, 2.13, 2.22, 2.26 and 2.55 Å; nearest metal Ga at 3.17 Å", "moved_from_there_Å": 0.22, "s_electrons_gained_in_r²SCAN": 0.05, "initial-state_shift_in_r²SCAN_eV": 0.23, "of_which_the_change_from_the_perfect_film_eV": 0.12, "shift_with_the_hole_eV": {"r²SCAN": -0.32, "LAK": -0.33, "HSE06": -0.38}}], "other_atoms_within_4_Å": {"columns": "the atom (and its neighbours), its distance from the defect in Å, its initial-state shift in r²SCAN, and the change in that from the perfect film, in eV", "rows": ["In 24 (4 O, was 5 O) 2.33 0.26 0.20", "O 117 (In3Ga) 2.46 0.19 0.10", "O 148 (In4) 2.54 0.32 0.15", "In 9 (5 O, was 6 O) 2.63 0.07 0.05", "O 160 (In2Ga) 2.78 -0.22 0.12", "O 163 (InGa2) 2.85 -0.42 -0.16", "O 123 (In3) 3.09 -0.49 0.04", "O 73 (InGa3) 3.16 0.34 -0.09", "In 16 (5 O) 3.23 0.40 0.04", "In 30 (5 O) 3.28 -0.20 -0.07", "O 144 (In3) 3.28 -0.31 0.14", "O 134 (In4) 3.28 0.13 -0.04", "O 135 (In5) 3.56 0.16 -0.04", "O 119 (InGa2) 3.68 -0.09 -0.03"]}, "initial-state_shifts_in_r²SCAN_of_the_cell's_107_O": {"mean_change_from_the_perfect_film_of_the_11_within_4_Å_eV": 0.04, "greatest_eV": {"here": 0.98, "at_the_same_sites_in_the_perfect_film": 0.98}, "number_over_+0.8_eV": {"here": 2, "at_the_same_sites_in_the_perfect_film": 2}}, "mean_seconds_for_one_hole_on_16_vCPUs,_with_the_last_two_starting_from_r²SCAN's_orbitals": {"the start in PBEsol": 286, "r²SCAN": 449, "LAK": 631, "HSE06": 2890}, "run_times": ["r²SCAN ground state, with core levels and field gradients, in VASP, 2 runs (179 to 180 atoms): 688 to 792 s each on 16 vCPUs (AMD EPYC, Intel Xeon).", "single points with a core hole in r²SCAN, then LAK, then HSE06, in VASP, 3 runs (179 atoms): 3,048 to 5,504 s each on 16 vCPUs (AMD EPYC, Intel Xeon).", "LAK ground state, with core levels and field gradients, in VASP (179 atoms): 1,137 s on 16 vCPUs (AMD EPYC).", "HSE06 ground state, with core levels and field gradients, in VASP (179 atoms): 3,517 s on 16 vCPUs (AMD EPYC)."]}